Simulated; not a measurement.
{"formula": "Ag3P11", "space_group": "Cm", "property": "surface energy and band edges", "of": {"face": "(2 0 -1)", "terminations": ["P, with Ag at 0.13 Å beneath it as cut", "2 P, with P at 0.21 Å and Ag at 0.58 Å beneath it as cut"]}, "method": {"name": "r²SCAN on a slab, with HSE06 for the band edges that are marked so", "program": "dft", "known_error": "In our tests on ten faces, ionisation energies were on average 0.4 eV off in HSE06 and 0.8 in r²SCAN, and up to 1.1 and 1.7 too low (MgO), and seven faces' affinities 0.3 and 0.4 eV off on average, and up to 0.9 and 1.2; the surface energy is untested."}, "notes": ["The band edges are the crystal's own, and leave out the face's states in the gap, which either side may hold.", "The cut breaks 3.9 Ag–P (2.54 to 2.61 Å) and 3.9 P–P (2.25 Å) bonds per nm², for the two new faces together.", "The slab's two sides differ, so its energy and stress are their means, and any pair of numbers is in the order of the terminations.", "The slab is bare and stoichiometric. A learned potential (PET-OMat) chose its cut and starting positions, from which r²SCAN relaxed it, with its middle held. A reconstruction may have been missed."], "values": {"mean_surface_energy_J_per_m2": 0.51, "ionisation_energy_eV": [5.02, 5.08], "electron_affinity_eV": [4.05, 4.11], "ionisation_energy_hse06_eV": [5.24, 5.32], "electron_affinity_hse06_eV": [3.8, 3.87], "empty_surface_states_below_conduction_bottom_eV": 0.5, "mean_tensile_surface_stress_averaged_over_directions_N_per_m": -0.4, "outer_atoms_move_out_from_slab_middle_A": [{"P": 0.08}, {"P": -0.05}]}, "structure": {"cell": {"a": 13.049, "b": 7.587, "c": 6.637, "beta": 118.92}, "sites": [["Ag", "2a", 0, 0, 0], ["Ag", "2a", 0.2921, 0, 0.0269], ["Ag", "2a", 0.589, 0, 0.7982], ["P", "2a", 0.0832, 0, 0.7245], ["P", "2a", 0.4917, 0, 0.0485], ["P", "2a", 0.8104, 0, 0.0399], ["P", "4b", 0.0209, 0.2443, 0.5272], ["P", "4b", 0.0802, 0.2713, 0.2622], ["P", "4b", 0.2627, 0.3507, 0.498], ["P", "4b", 0.3333, 0.2775, 0.2676]], "relaxed_in": "r²SCAN", "starting_structure": "a measured one from the Crystallography Open Database", "slab": {"atoms": 42, "thickness_A": 17.0, "surface_cell": {"a": 7.59, "b": 7.69, "gamma": 119.6}}}, "ground_state": {"method": "r²SCAN", "program": "dft", "energy_above_hull_meV_per_atom": 0, "magnetic_order": "none"}, "notes_on_the_results": {"notes": ["Another cut of this face gives 0.69 J/m², as the mean of its two sides.", "The remaining notes are on the crystal's structure and ground state.", "At its size, the gap in r²SCAN is typically 20 to 40% too narrow, by our tests, and can be under half the real one."]}, "run_times": {"this_property": ["The learned potential PET-OMat, first guess at the structure, which DFT may not use (14 atoms): 11 s on 4 vCPUs (AMD EPYC).", "The learned potential PET-OMat, screening and relaxations of candidate slabs, 4 runs (at most 128 atoms): from 66 s (1 face) to 8.0 min (13 faces) on 16 vCPUs, summing to 12 min.", "r²SCAN single point, 33 runs: from 13 s (28 atoms, 12 k-points, cell with vacuum) to 10 min (140 atoms, 32 k-points, cell with vacuum) on 16 vCPUs, summing to 79 min.", "r²SCAN single point, 6 runs: from 19 s (14 atoms, 96 k-points) to 37 s (28 atoms, 9 k-points, cell with vacuum) on 4 vCPUs (AMD EPYC), summing to 3.0 min.", "r²SCAN relaxation in a fixed cell, 11 runs (cell with vacuum): from 26 s (28 atoms, 9 k-points, 7 steps) to 12 min (140 atoms, 15 k-points, 7 steps) on 16 vCPUs (AMD EPYC), summing to 25 min.", "HSE06 single point with band energies (14 atoms, 48 k-points, bands at 2 k-points): 40 s on 16 vCPUs (AMD EPYC).", "r²SCAN single point with band energies, 2 runs (14 atoms, bands at 1 k-point): 8 s (48 k-points) and 16 s (75 k-points) on 4 vCPUs (AMD EPYC).", "r²SCAN single point with band energies (42 atoms, 16 k-points, bands at 13 k-points, cell with vacuum): 39 s on 16 vCPUs (AMD EPYC).", "HSE06 single point (84 atoms, 6 k-points, cell with vacuum): 85 min on 32 vCPUs (AMD EPYC).", "HSE06 single point, 3 runs (28 atoms, cell with vacuum): from 4.7 min (9 k-points) to 13 min (12 k-points) on 16 vCPUs (AMD EPYC), summing to 24 min.", "Together these used 83 vCPU-hours.", "These runs were for 8 cuts of its faces together."]}}